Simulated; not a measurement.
{"series": "The ions of MoCpMeₙ, in the gas", "what_changes": "the number of Me ligands, n", "about": "These values are gathered from the members' own records, and the series may have further members that aren't given here. A pair of members is compared in the methods that have both. The methods disagree on it if two put it in opposite orders, each by more than any stated margin, and it's otherwise too close to tell if one is within that margin. Signs are counted likewise. A percentage is null where the mean size is within the margin. Agreement between methods doesn't show that they're right.", "quantities": [{"quantity": "the vertical ionisation energy, in eV", "methods_and_checks": ["Single points in PySCF, in a triple-zeta basis with diffuse functions (quadruple zeta for CCSD(T)), on ωB97X-D3(BJ) structures, with a shared spin–orbit shift and, unless the value is vertical, zero-point energy. A member may never have been made. The check that follows covers only the members that are marked as within it. On 24 measured vertical ionisation energies of transition metals' compounds (d⁰ and d¹⁰ halides and oxides, metallocenes and two carbonyls), ωB97M-V is off by a mean of 0.22 eV (2.3%), which passes the limit of 5% that was set beforehand, as do its trends."], "members": [{"member": "MoCp", "note": "It's within the check.", "ωB97M-V": 6.14, "PBE0-D3(BJ)": 6.13, "r²SCAN-D4": 6.2, "B2GP-PLYP-D3(BJ)": 6.09, "CCSD(T)": 6.18}, {"member": "MoCpMe", "ωB97M-V": 6.39, "PBE0-D3(BJ)": 6.27, "r²SCAN-D4": 6.27, "B2GP-PLYP-D3(BJ)": 6.39, "CCSD(T)": 6.44}, {"member": "MoCpMe2", "note": "The doublet of MoCpMe2 lies too close to its quartet to be sure of its spin. ", "ωB97M-V": 6.97, "PBE0-D3(BJ)": 6.9, "r²SCAN-D4": 6.77, "B2GP-PLYP-D3(BJ)": 6.85, "CCSD(T)": 6.98}], "agreement": {"margin": 0.05, "all methods": {"on_each_member's_sign": {"agree": 3, "disagree": 0}, "on_each_pair's_order": {"agree": 3, "disagree": 0}}, "PBE0-D3(BJ) against ωB97M-V": {"on_each_member's_sign": {"agree": 3, "disagree": 0}, "on_each_pair's_order": {"agree": 3, "disagree": 0}, "mean_difference": -0.0667, "mean_absolute_difference_as_percent_of_the_mean_size": 1.0, "mean_absolute_difference_in_changes_between_members_as_percent_of_their_mean_size": 13.3}, "r²SCAN-D4 against ωB97M-V": {"on_each_member's_sign": {"agree": 3, "disagree": 0}, "on_each_pair's_order": {"agree": 3, "disagree": 0}, "mean_difference": -0.0867, "mean_absolute_difference_as_percent_of_the_mean_size": 1.9, "mean_absolute_difference_in_changes_between_members_as_percent_of_their_mean_size": 31.3}, "B2GP-PLYP-D3(BJ) against ωB97M-V": {"on_each_member's_sign": {"agree": 3, "disagree": 0}, "on_each_pair's_order": {"agree": 3, "disagree": 0}, "mean_difference": -0.0567, "mean_absolute_difference_as_percent_of_the_mean_size": 0.9, "mean_absolute_difference_in_changes_between_members_as_percent_of_their_mean_size": 14.5}, "CCSD(T) against ωB97M-V": {"on_each_member's_sign": {"agree": 3, "disagree": 0}, "on_each_pair's_order": {"agree": 3, "disagree": 0}, "mean_difference": 0.0333, "mean_absolute_difference_as_percent_of_the_mean_size": 0.5, "mean_absolute_difference_in_changes_between_members_as_percent_of_their_mean_size": 4.8}}}, {"quantity": "the adiabatic ionisation energy, in eV", "methods_and_checks": ["Single points in PySCF, in a triple-zeta basis with diffuse functions (quadruple zeta for CCSD(T)), on ωB97X-D3(BJ) structures, with a shared spin–orbit shift and, unless the value is vertical, zero-point energy. A member may never have been made. Each ion has the lowest form that any start reached. Other isomers weren't searched for, and may lie lower. The check that follows covers only the members that are marked as within it. On 23 measured adiabatic ionisation energies of transition metals' compounds (small oxides, carbonyls, Cp compounds and three monofluorides), ωB97M-V is off by a mean of 0.22 eV (2.9%), which passes the limit of 5% that was set beforehand, as do its trends."], "members": [{"member": "MoCp", "note": "It's within the check.", "ωB97M-V": 5.75, "PBE0-D3(BJ)": 5.79, "r²SCAN-D4": 5.93, "B2GP-PLYP-D3(BJ)": 5.63, "CCSD(T)": 5.77}, {"member": "MoCpMe", "ωB97M-V": 6.16, "PBE0-D3(BJ)": 6.06, "r²SCAN-D4": 6.05, "B2GP-PLYP-D3(BJ)": 6.18, "CCSD(T)": 6.24}, {"member": "MoCpMe2", "note": "The doublet of MoCpMe2 lies too close to its quartet to be sure of its spin. Its own record has more doubts.", "ωB97M-V": 6.22, "PBE0-D3(BJ)": 6.15, "r²SCAN-D4": 6.05, "B2GP-PLYP-D3(BJ)": 6.13, "CCSD(T)": 6.24}], "agreement": {"margin": 0.05, "all methods": {"on_each_member's_sign": {"agree": 3, "disagree": 0}, "on_each_pair's_order": {"agree": 2, "disagree": 0, "too_close_to_tell": 1}}, "PBE0-D3(BJ) against ωB97M-V": {"on_each_member's_sign": {"agree": 3, "disagree": 0}, "on_each_pair's_order": {"agree": 3, "disagree": 0}, "mean_difference": -0.0433, "mean_absolute_difference_as_percent_of_the_mean_size": 1.2, "mean_absolute_difference_in_changes_between_members_as_percent_of_their_mean_size": 29.8}, "r²SCAN-D4 against ωB97M-V": {"on_each_member's_sign": {"agree": 3, "disagree": 0}, "on_each_pair's_order": {"agree": 2, "disagree": 0, "too_close_to_tell": 1}, "mean_difference": -0.0333, "mean_absolute_difference_as_percent_of_the_mean_size": 2.5, "mean_absolute_difference_in_changes_between_members_as_percent_of_their_mean_size": 74.5}, "B2GP-PLYP-D3(BJ) against ωB97M-V": {"on_each_member's_sign": {"agree": 3, "disagree": 0}, "on_each_pair's_order": {"agree": 2, "disagree": 0, "too_close_to_tell": 1}, "mean_difference": -0.0633, "mean_absolute_difference_as_percent_of_the_mean_size": 1.3, "mean_absolute_difference_in_changes_between_members_as_percent_of_their_mean_size": 29.8}, "CCSD(T) against ωB97M-V": {"on_each_member's_sign": {"agree": 3, "disagree": 0}, "on_each_pair's_order": {"agree": 2, "disagree": 0, "too_close_to_tell": 1}, "mean_difference": 0.04, "mean_absolute_difference_as_percent_of_the_mean_size": 0.7, "mean_absolute_difference_in_changes_between_members_as_percent_of_their_mean_size": 12.8}}}, {"quantity": "the adiabatic electron affinity, in eV", "methods_and_checks": ["Single points in PySCF, in a triple-zeta basis with diffuse functions (quadruple zeta for CCSD(T)), on ωB97X-D3(BJ) structures, with a shared spin–orbit shift and, unless the value is vertical, zero-point energy. A member may never have been made. Each ion has the lowest form that any start reached. Other isomers weren't searched for, and may lie lower. The check that follows covers only the members that are marked as within it. On 36 measured adiabatic electron affinities of transition metals' compounds (mostly oxides and carbonyls, with only two halides), ωB97M-V is off by a mean of 0.20 eV (9.8%), which passes the limit of 12% that was set beforehand, as do its trends."], "members": [{"member": "MoCp", "note": "It's within the check.", "ωB97M-V": 0.94, "PBE0-D3(BJ)": 0.97, "r²SCAN-D4": 1.06, "B2GP-PLYP-D3(BJ)": 0.95, "CCSD(T)": 1.12}, {"member": "MoCpMe"}, {"member": "MoCpMe2", "note": "The doublet of MoCpMe2 lies too close to its quartet to be sure of its spin. Its own record has more doubts.", "ωB97M-V": 0.87, "PBE0-D3(BJ)": 0.66, "r²SCAN-D4": 0.68, "B2GP-PLYP-D3(BJ)": 0.85, "CCSD(T)": 0.92}]}, {"quantity": "the peak of the total cross section for ionisation by electrons, in Å²", "methods_and_checks": ["The binary-encounter-Bethe (BEB) model, on PySCF's Hartree–Fock orbitals with its threshold moved to DFT's ionisation energy, or on G₀W₀'s levels from ωB97X-D3(BJ). Both have core potentials beyond Ne. On 1 measured peak cross section of a transition metal's compound, BEB on Hartree–Fock's levels is off by 0.30 Å² (2.0%), but that is too few to judge."], "members": [{"member": "MoCp", "BEB on Hartree–Fock's levels": 16.8, "BEB on G₀W₀'s levels": 20.1}, {"member": "MoCpMe", "BEB on Hartree–Fock's levels": 19.9, "BEB on G₀W₀'s levels": 23.2}, {"member": "MoCpMe2", "note": "The doublet of MoCpMe2 lies too close to its quartet to be sure of its spin. ", "BEB on Hartree–Fock's levels": 22.0, "BEB on G₀W₀'s levels": 25.7}], "agreement": {"BEB on G₀W₀'s levels against BEB on Hartree–Fock's levels": {"on_each_member's_sign": {"agree": 3, "disagree": 0}, "on_each_pair's_order": {"agree": 3, "disagree": 0}, "mean_difference": 3.43, "mean_absolute_difference_as_percent_of_the_mean_size": 17.5, "mean_absolute_difference_in_changes_between_members_as_percent_of_their_mean_size": 7.7}}}, {"quantity": "the mean static electronic polarisability, in Å³", "methods_and_checks": ["ωB97M-V without its VV10 term, in PySCF, with all electrons in x2c-TZVPPall and diffuse functions. The polarisability is the electronic part alone, from the dipole in small static fields. The check that follows covers only the members that are marked as within it. On 16 measured polarisabilities (of hydrides, halides, three metallocenes and OsO4), ωB97M-V is off by a mean of 0.31 Å³ (3.6%), which passes the limit of 6% that was set beforehand, as do its trends."], "members": [{"member": "MoCp", "note": "It has no value, since the dipole didn't change linearly with the field."}, {"member": "MoCpMe", "ωB97M-V": 16.2}, {"member": "MoCpMe2", "note": "The doublet of MoCpMe2 lies too close to its quartet to be sure of its spin. ", "ωB97M-V": 18.2}]}]}